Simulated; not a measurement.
{"formula": "CdCr2Se4", "space_group": "Fd-3m", "property": "the band gap in LAK, TASK, mTASK or HLE17, semilocal stand-ins for a hybrid", "method": {"name": "a meta-GGA made for gaps, starting from the crystal as relaxed in r²SCAN", "program": "VASP 6.6.1", "settings": {"functional": "LAK"}, "run_in": "LAK", "in_general": "Each meta-GGA is self-consistent on the ground state's structure and magnetic order, without spin–orbit coupling. In our tests against measured gaps, mean errors for s–p semiconductors and wide-gap insulators were: TASK +0.1 and −0.5 eV, mTASK +0.4 and +0.5, LAK −0.2 and −2.4, HLE17 −0.3 and −1.7, and r²SCAN −0.6 and −2.5. All were low for oxides with empty d shells, and TASK averaged −0.7 in oxides and fluorides. VASP gives the levels, and our own scripts find the band edges. Any check in GPAW calls Libxc through a wrapper of our own for LAK and HLE17, and makes some of its PAW files afresh."}, "structure": {"origin_choice": 2, "cell": {"a": 10.81}, "sites": [["Cd", "8a", 0.125, 0.125, 0.125], ["Cr", "16d", 0.5, 0.5, 0.5], ["Se", "32e", 0.2646, 0.2646, 0.2646]], "relaxed_in": "r²SCAN", "starting_structure": "a measured one from the Crystallography Open Database"}, "values": {"band_gap_in_LAK_in_eV": 1.16, "excess_of_the_least_direct_gap_over_the_band_gap_in_LAK_in_eV": 0.15}, "notes_on_the_results": {"notes": ["Band gap in LAK, by VASP, on the structure and in the magnetic order that r²SCAN gave: 1.16 eV, indirect, from Γ to a point near k = (0.89, 0, 0). Both edges belong to the majority spin. The least direct gap within one spin is 1.31 eV, at Γ. Here k is in the reciprocal axes of the conventional cell.", "Band gap in r²SCAN itself, by our DFT code in the ground state: 0.88 eV, indirect, from Γ to a point near k = (0.86, 0, 0).", "Moments within atomic spheres in LAK: Cr 2.94 μB (r²SCAN has 2.96)."]}, "run_times": {"this_calculation": ["VASP, LAK ground state and band-edge search, including its r²SCAN start (14 atoms, 4×4×4 k-mesh, spin-polarised): 16 min on 16 vCPUs (Intel Xeon)."]}}